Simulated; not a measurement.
{"formula": "CrTiV2O10", "space_group": "P-4m2", "property": "a calculation that gave no result", "of": {"calculation": "a search for hops in a learned potential", "settings": {"ion": "O", "by": "vacancy"}}, "method": {"name": "a search for hops in a learned potential, for the crystal as relaxed in r²SCAN+rVV10", "program": "UPET 0.3.1, and the DFT code"}, "notes": ["The remaining notes are on the crystal's structure and ground state.", "The gap in r²SCAN+rVV10 is typically 20 to 30% too narrow, by our tests."], "structure": {"cell": {"a": 6.54, "c": 4.124}, "sites": [["Cr", "1a", 0, 0, 0], ["Ti", "1b", 0.5, 0.5, 0], ["V", "2g", 0, 0.5, 0.1409], ["O", "2g", 0, 0.5, 0.7561], ["O", "4j", 0.2039, 0, 0.7701], ["O", "4k", 0.2672, 0.5, 0.243]], "relaxed_in": "r²SCAN+rVV10", "starting_structure": "a calculated one from the Materials Project"}, "ground_state": {"method": "r²SCAN+rVV10", "program": "dft", "energy_above_hull_meV_per_atom": 88, "magnetic_order": "none"}, "notes_on_the_results": {"notes": ["No barrier is given for O by vacancies, since the search in the learned potential failed to reach the saddle of a hop that may decide the barrier, and a second search, in PET-OMat, gave no sound path either. So DFT had no sound path to calculate. The search ran in the learned potential PET-MAD, in a supercell of 56 atoms that repeats every 9.2 Å, with the crystal's lattice held. The vacancy and its saddles were then relaxed again in a cell of 280 atoms (16.5 Å), whose energies are given. The potential has no notion of charge. The vacancy is lowest at O3 (1 atom of Ti has moved 1.5 Å). It is 0.22 eV higher at O1 and 0.56 eV higher at O2 (1 atom of Cr has moved 1.2 Å). Energies are counted from the vacancy's lowest form. The vacancy's lowest hops are one from O1 to O2, of 3.53 Å, with its saddle at 2.42 eV in the smaller cell; one from O2 to O2, of 2.92 Å, at 2.43 eV in the smaller cell; one from O2 to O2, of 2.67 Å, at 2.80 eV; one from O1 to O2, of 2.75 Å in the ac plane, at 2.83 eV in the smaller cell; one from O1 to O2, of 2.91 Å in the ac plane, at 2.83 eV in the smaller cell. A saddle that is given only for the smaller cell couldn't be followed into the larger. Of 17 candidate hops, 5 were followed to a saddle. As the potential relaxes them, without DFT, the hops that it followed to a saddle cross the crystal along a, or along a like direction in a separate row at 2.42 eV, which is at best an upper limit. That figure doesn't count as a value. Halfway along, and roughly relaxed by the potential in the smaller cell, one hop whose saddle wasn't reached lies at 4.87 eV. The search broke down there, so that is no result. The search was then repeated with PET-OMat as the potential. As the potential relaxes them, without DFT, the hops that it followed to a saddle cross the crystal in the ab plane at 2.27 eV, which is at best an upper limit. That figure doesn't count as a value. Halfway along, and roughly relaxed by the potential in the smaller cell, 2 hops whose saddles weren't reached lie at 1.20 eV and 4.36 eV. The search broke down there, so that is no result. One of their bands had its highest image at 4.58 eV when given up, which is no result either. Every barrier, place, length and energy here, but the perfect crystal's, comes from structures that the learned potential relaxed and DFT didn't. Fixed settings of the search for hops, unless a run says otherwise: BFGS relaxes the defect's forms to 0.015 eV/Å or for 150 steps, whichever comes first. Each hop is first relaxed halfway along, in up to 5 of the roomiest ways past the atoms in between. Only hops that may bear on a barrier, and a few more, get a band, by one of those ways. Another way gets one only if its middle lies below that band's top, so a lower way can be missed. A band starts with 5 to 9 images between its ends, and has springs of 1 eV/Å² and the improved tangent. FIRE moves it to 0.3 eV/Å or for 25 steps, and then, with its top image climbing and looser limits for the others, to 0.04 eV/Å or for 80 steps. A band that passes a resting place is split there. A top image that hasn't settled is then moved on its own, by BFGS. A hop is given up if its ends relax to other places, if over 0.12 eV/Å is left on its top image, or if an atom jumps over 2.2 Å between images. In a larger cell BFGS relaxes each form and saddle to 0.01 eV/Å or for 110 steps, with a saddle kept from moving along its unstable mode, or along its band if none is found. It counts as lost there if its fastest atom's distance to one of its 4 nearest neighbours changes by over 0.3 Å. Any band still running 120 minutes into the search is stopped, and so is any relaxation at 180 minutes. Fixed settings of the denser bands in PET-MAD: up to 12 hops that still have no saddle, and may decide the easiest path or the barrier that was asked for, get such bands from two starts, and keep the lower. Those have 7 to 35 images between their ends, whatever number the run has set, and springs of 5 eV/Å². FIRE moves them whole for up to 250 steps, and only then do their top images climb, by BFGS. They are given up 220 minutes into the search, and in this potential the search's other two limits on time are 180 minutes longer than usual. Within one search, any second potential only recalculates the energies, with no atom moved, and its figures aren't given here."]}, "run_times": {"this_calculation": ["The learned potential PET-MAD, relaxations and nudged elastic bands for a vacancy's hops, then single points of the smaller cell in PET-OMat (55 atoms, at least 5 paths, minima and saddles relaxed again with 279 atoms): 68 min on 16 vCPUs (Intel Xeon).", "The learned potential PET-OMat, relaxations and nudged elastic bands for a vacancy's hops, then single points of the smaller cell in PET-MAD (55 atoms, at least 5 paths, minima and saddles relaxed again with 279 atoms): 80 min on 16 vCPUs (Intel Xeon).", "Together these used 39 vCPU-hours."]}}